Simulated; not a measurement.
{"formula": "Ca2Sb2S5", "space_group": "P2_1/c", "property": "point defect", "of": {"defect": "Li on Ca's site", "site": ["Ca", "4e", 0.1059, 0.2211, 0.3068]}, "method": {"name": "HSE06 supercell at one k-point, with the atoms held where r²SCAN+rVV10 left them after a search in PBEsol, and corrected for its size", "program": "VASP 6.6.1, with our DFT code for the band gap and the permittivities, and pydefect 0.10.1 for the correction"}, "notes": ["Charges from +1 to −1 were calculated, in a supercell of 72 atoms whose images lie 11.4 Å apart. There, at one mean-value k-point, away from Γ, VASP relaxed eleven defect structures with PBEsol, and then, with r²SCAN+rVV10, the best at each charge that the defect held. A relaxation stops, often at its first step in the second functional, once it is predicted to gain under 4 meV more in the first or 8 meV in the second, and that gain is counted. One that runs out of steps may have up to 50 meV left. The size correction (after Kumagai and Oba) uses a static permittivity of 12.1 to 19.0 by axis. Of two sites it is on the one that is lowest at a charge of −1, by 0.14 eV in PBEsol. Its other charges were started only there, and on another site its levels may differ.", "This Li has no valence electron left to give once the defect's charge is −1, so at +1 the further holes are on the host's atoms. Only the nearest neighbours are listed, so longer bonds may be left out.", "The remaining notes are on the crystal's structure and ground state.", "The gap in r²SCAN+rVV10 is typically 20 to 30% too narrow, by our tests."], "caution": "Some of these results are doubtful; see the notes after them.", "values": {"host_band_gap_eV": 2.14, "stable_charges": [1, -1], "further_charges_may_be_stable": true, "transition_levels": [{"charges": "+1/-1", "above_valence_band_eV": 0.11, "below_conduction_band_eV": 2.03}]}, "structure": {"cell": {"a": 15.04, "b": 5.689, "c": 11.33, "beta": 111.17}, "sites": [["Ca", "4e", 0.1059, 0.2211, 0.3068], ["Ca", "4e", 0.3342, 0.231, 0.1672], ["Sb", "4e", 0.124, 0.7421, 0.5721], ["Sb", "4e", 0.3846, 0.6596, 0.9467], ["S", "4e", 0.0976, 0.7225, 0.2754], ["S", "4e", 0.1209, 0.191, 0.0633], ["S", "4e", 0.2983, 0.7309, 0.1581], ["S", "4e", 0.3044, 0.2206, 0.4033], ["S", "4e", 0.4998, 0.0111, 0.6534]], "relaxed_in": "r²SCAN+rVV10", "starting_structure": "a measured one from the Crystallography Open Database"}, "ground_state": {"method": "r²SCAN+rVV10", "program": "our DFT code", "energy_above_hull_meV_per_atom": 1, "magnetic_order": "none"}, "notes_on_the_results": {"notes": ["VASP then ran HSE06 on three of the defect's structures and on the perfect cell, with the atoms held. Those are the states that were stable in r²SCAN or might become so, and the hybrid hasn't tested any other charge. The valence-band top is the perfect cell's highest level, moved by r²SCAN's step from its k-point to the true top, and the gap of 2.1 eV is HSE06's by our DFT code. These values leave out spin–orbit coupling, which narrows the ground state's gap by 0.05 eV.", "As the Fermi level rises through the gap, the defect's charge goes from +1 to −1. (+1/−1) lies 0.11 eV above the valence-band top and 2.03 eV below the conduction-band bottom. It takes more than one electron at once, but there the charge 0 lies 0.09 eV higher by a hydrogen-like estimate, so near that a negative U isn't shown.", "Counting from the valence-band top, the study from r²SCAN+rVV10's energies, in the same gap, has (0/−1) shallow, about 0.026 eV from the valence-band top by a hydrogen-like model.", "At a charge of −1, it has 6 S at 2.67 to 2.89 Å, where Ca had 6 S at 2.78 to 2.88 Å. At a charge of +1, it has 5 S at 2.47 to 2.99 Å, where Ca had 6 S at 2.78 to 2.88 Å (of which 1 S is now 3.48 Å away), and lies 0.7 Å off the site, and one S atom has moved 1.3 Å towards the defect's site, and two S have formed a bond of 2.11 Å.", "A charge of 0 came out stable in r²SCAN, and here its energy is only an estimate, so the level that skips it may be false.", "The level (+1/−1) lies so near the valence-band top that the charge +1 may not be stable."], "on_the_method": {"known_error": "Only two deep acceptors' levels were checked, which were 0.06 and 0.13 eV deeper than measured."}}, "run_times": {"this_property": ["Our DFT code, r²SCAN single point (36 atoms, 12 k-points): 28 s on 4 vCPUs (AMD EPYC).", "Our DFT code, r²SCAN single point (36 atoms, 48 k-points): 23 s on 16 vCPUs (AMD EPYC).", "Our DFT code, r²SCAN single point with band energies, 6 runs (36 atoms, 12 k-points): from 13 s (bands at 10 k-points) to 52 s (bands at 60 k-points) on 16 vCPUs (AMD EPYC), summing to 2.6 min.", "Our DFT code, HSE06 single point with band energies (36 atoms, 12 k-points, bands at 2 k-points): 3.6 min on 32 vCPUs (Intel Xeon).", "Our DFT code, r²SCAN single point with band energies (36 atoms, 30 k-points, bands at 4 k-points): 25 s on 16 vCPUs (Intel Xeon).", "Our DFT code, r²SCAN DFPT Γ-point phonons, permittivity and Born charges with their ground state (36 atoms, 18 k-points): 92 min on 16 vCPUs (Intel Xeon).", "pydefect, finite-size charge corrections, 16 runs: 2 to 5 s each on 4 vCPUs, summing to 40 s.", "Its runs, timed or not, include those on the perfect crystal, and the semilocal search for the defect's structures."]}}